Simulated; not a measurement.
{"formula": "CaSc2Cu9", "space_group": "R-3m", "property": "Bader charges", "method": {"name": "r²SCAN, with Bader's analysis of the density", "program": "our DFT code", "known_error": "In our tests on over 100 crystals, our DFT code's and VASP's mean charges of an element differed by 0.01 e in the median, and by about 0.3 e at most, in perchlorates, where our DFT code's match a calculation with all the electrons."}, "notes": ["Sites are numbered by element in the order of the structure's list, and are given only where an element's atoms differ by 0.05 e or more.", "A Bader charge is not an oxidation state: in a salt it's usually smaller, and in an alloy it also counts how the atoms share the space.", "Our own script averages the atoms' charges, and gives any maximum of the density on a bond between two like atoms of a non-metal or metalloid to those atoms.", "Electrons between the atoms, as in an electride, count as an atom's unless the density has a maximum there."], "structure": {"cell": {"a": 5.021, "c": 24.202}, "sites": [["Ca", "3a", 0, 0, 0], ["Sc", "6c", 0, 0, 0.1439], ["Cu", "3b", 0, 0, 0.5], ["Cu", "6c", 0, 0, 0.3328], ["Cu", "18h", 0.1657, 0.8343, 0.2488]], "relaxed_in": "r²SCAN", "starting_structure": "a calculated one from the Alexandria database"}, "values": {"mean_charges_e": {"Ca": 1.38, "Sc": 1.52, "Cu": -0.49}, "charges_of_unlike_sites_e": {"Cu1": -0.7, "Cu2": -0.29, "Cu3": -0.52}, "mean_basin_volumes_Å3": {"Ca": 12.8, "Sc": 11.7, "Cu": 15.5}}, "ground_state": {"method": "r²SCAN", "program": "our DFT code", "energy_above_hull_meV_per_atom": 22, "magnetic_order": "none"}, "run_times": {"this_property": ["Our DFT code, r²SCAN single point with Bader charges (12 atoms, 500 k-points): 38 s on 4 vCPUs (AMD EPYC)."]}}